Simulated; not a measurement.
{"formula": "Sr4CaPd2", "space_group": "Ima2", "property": "Bader charges", "method": {"name": "r²SCAN, with Bader's analysis of the density", "program": "our DFT code", "known_error": "In our tests on over 100 crystals, our DFT code's and VASP's mean charges of an element differed by 0.01 e in the median, and by about 0.3 e at most, in perchlorates, where our DFT code's match a calculation with all the electrons."}, "notes": ["Sites are numbered by element in the order of the structure's list, and are given only where an element's atoms differ by 0.05 e or more.", "A Bader charge is not an oxidation state: in a salt it's usually smaller, and in an alloy it also counts how the atoms share the space.", "Our own script averages the atoms' charges, and gives any maximum of the density on a bond between two like atoms of a non-metal or metalloid to those atoms.", "Electrons between the atoms, as in an electride, count as an atom's unless the density has a maximum there."], "values": {"mean_charges_e": {"Sr": 1.0, "Ca": 0.43, "Pd": -2.21}, "charges_of_unlike_sites_e": {"Sr1": 0.76, "Sr2": 1.2, "Sr3": 1.01, "Pd1": -2.41, "Pd2": -2.01}, "mean_basin_volumes_Å3": {"Sr": 30.9, "Ca": 42.5, "Pd": 51.3}}, "structure": {"cell": {"a": 8.405, "b": 17.934, "c": 7.13}, "sites": [["Sr", "4b", 0.25, 0.0071, 0.0045], ["Sr", "4b", 0.25, 0.1131, 0.5], ["Sr", "8c", 0.0074, 0.6909, 0.5476], ["Ca", "4b", 0.25, 0.597, 0.9938], ["Pd", "4a", 0, 0, 0.3074], ["Pd", "4b", 0.25, 0.2387, 0.7857]], "relaxed_in": "r²SCAN", "starting_structure": "a calculated one from the Alexandria database"}, "ground_state": {"method": "r²SCAN", "program": "our DFT code", "energy_above_hull_meV_per_atom": 86, "magnetic_order": "none"}, "run_times": {"this_property": ["Our DFT code, r²SCAN single point with Bader charges (14 atoms, 160 k-points): 31 s on 16 vCPUs (Intel Xeon)."]}}